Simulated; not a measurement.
{"formula": "Bi3AsSe3", "space_group": "P2_1/m", "property": "surface energy and band edges", "of": {"face": "(1 0 -1)", "termination": "Se, with Se at 0.12 Å and Bi at 1.53 Å beneath it as cut"}, "method": {"name": "r²SCAN+rVV10 on a slab, with HSE06 for the band edges that are marked so", "program": "dft", "known_error": "In our tests on ten faces, ionisation energies were on average 0.4 eV off in HSE06 and 0.8 in r²SCAN, and up to 1.1 and 1.7 too low (MgO), and seven faces' affinities 0.3 and 0.4 eV off on average, and up to 0.9 and 1.2; the surface energy is untested."}, "notes": ["The cut breaks 10.2 Bi–Se (3.05 to 3.12 Å) bonds per nm², for the two new faces together.", "The slab is bare and stoichiometric. A learned potential (PET-OMat) chose its cut and starting positions, from which r²SCAN+rVV10 relaxed it, with its middle held. A reconstruction may have been missed.", "The remaining notes are on the crystal's structure and ground state.", "Without spin–orbit coupling, the gap in r²SCAN+rVV10 of a compound of Pb, Bi or Po can be far wider than the real one, as it is in PbTe and Bi₂Te₃.", "With spin–orbit coupling a gap in r²SCAN+rVV10 is usually too narrow, so it needn't be nearer the real one than the gap without."], "caution": "Some of these results are doubtful; see the notes after them.", "values": {"surface_energy_J_per_m2": 0.32, "ionisation_energy_eV": 5.43, "electron_affinity_eV": 4.86, "ionisation_energy_hse06_eV": 5.51, "electron_affinity_hse06_eV": 4.83, "gap_at_face_eV": 0.57, "tensile_surface_stress_averaged_over_directions_N_per_m": 0.4, "outer_atoms_move_out_from_slab_middle_A": {"Se": 0.05}}, "structure": {"cell": {"a": 8.431, "b": 4.177, "c": 11.841, "beta": 93.71}, "sites": [["Bi", "2e", 0.1283, 0.25, 0.3645], ["Bi", "2e", 0.1584, 0.25, 0.881], ["Bi", "2e", 0.6295, 0.25, 0.3508], ["As", "2e", 0.1361, 0.25, 0.6317], ["Se", "2e", 0.0947, 0.25, 0.1315], ["Se", "2e", 0.6019, 0.25, 0.1188], ["Se", "2e", 0.6404, 0.25, 0.6198]], "relaxed_in": "r²SCAN+rVV10", "starting_structure": "a calculated one from the Alexandria database", "slab": {"atoms": 42, "thickness_A": 21.2, "surface_cell": {"a": 4.18, "b": 14.08, "gamma": 90.0}}}, "ground_state": {"method": "r²SCAN+rVV10", "program": "dft", "energy_above_hull_meV_per_atom": 59, "magnetic_order": "none"}, "notes_on_the_results": {"notes": ["The values leave out spin–orbit coupling, which takes the crystal's gap from 0.57 to 0.00 eV, and can move both band edges. If it inverts the bands, the real face may have states that cross the gap.", "Another cut of this face gives 0.39 J/m²."]}, "run_times": {"this_property": ["The learned potential PET-OMat, first guess at the structure, which DFT may not use (14 atoms): 12 s on 4 vCPUs (AMD EPYC).", "The learned potential PET-OMat, screening and relaxations of candidate slabs, 3 runs (at most 128 atoms): from 49 s (1 face) to 6.0 min (15 faces) on 16 vCPUs, summing to 7.7 min.", "r²SCAN+rVV10 relaxation in a fixed cell, 2 runs (cell with vacuum): 27 s (14 atoms, 18 k-points, 6 steps) and 3.5 min (28 atoms, 12 k-points, 8 steps) on 4 vCPUs.", "r²SCAN+rVV10 single point, 4 runs: from 13 s (14 atoms, 84 k-points) to 45 s (14 atoms, 28 k-points, cell with vacuum) on 4 vCPUs, summing to 2.1 min.", "r²SCAN+rVV10 relaxation in a fixed cell, 8 runs (cell with vacuum): from 25 s (14 atoms, 18 k-points, 12 steps) to 2.1 min (42 atoms, 12 k-points, 7 steps) on 16 vCPUs (Intel Xeon), summing to 8.6 min.", "r²SCAN+rVV10 single point, 11 runs: from 9 s (14 atoms, 70 k-points) to 87 s (42 atoms, 14 k-points, cell with vacuum) on 16 vCPUs (Intel Xeon), summing to 5.2 min.", "r²SCAN+rVV10 single point, 3 runs (14 atoms, cell with vacuum): from 11 s (8 k-points) to 28 s (28 k-points) on 4 vCPUs (Intel Xeon), summing to 59 s.", "r²SCAN+rVV10 single point with band energies, 5 runs (cell with vacuum): from 37 s (28 atoms, 28 k-points, bands at 26 k-points) to 1.7 min (42 atoms, 14 k-points, bands at 21 k-points) on 16 vCPUs (Intel Xeon), summing to 5.8 min.", "r²SCAN+rVV10 single point with band energies, 2 runs (14 atoms, 48 k-points, bands at 1 k-point): 21 s each on 4 vCPUs (Intel Xeon).", "HSE06 single point with band energies (14 atoms, 48 k-points, bands at 8 k-points): 51 s on 32 vCPUs (AMD EPYC).", "HSE06 single point, 5 runs (8 k-points, cell with vacuum): from 29 s (14 atoms) to 4.3 min (28 atoms) on 16 vCPUs (Intel Xeon), summing to 12 min.", "Together these used 11 vCPU-hours.", "These runs were for 5 cuts of its faces together."]}}